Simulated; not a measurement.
{"formula": "LaTa7O19", "space_group": "P-6c2", "property": "surface energy and band edges", "of": {"face": "(1 0 -1 0)", "terminations": ["2 O, with LaO2 at 0.47 Å beneath it as cut", "O, with Ta2O2 at 0.24 Å beneath it as cut"]}, "method": {"name": "r²SCAN on a slab", "program": "dft"}, "notes": ["The cut breaks 9.6 Ta–O (1.99 to 2.07 Å) and 3.2 La–O (2.47 Å) bonds per nm², for the two new faces together.", "The slab's two sides differ, so its energy and stress are their means, and any pair of numbers is in the order of the terminations.", "The slab is bare and stoichiometric. A learned potential (PET-OMat) chose its cut.", "The values leave out spin–orbit coupling.", "The remaining notes are on the crystal's structure and ground state.", "In a wide-gap oxide of Ti, V, Nb, Ta, Mo or W, the gap in r²SCAN is typically 0 to 15% below the measured edge of absorption, by our tests.", "With spin–orbit coupling a gap in r²SCAN is usually too narrow, so it needn't be nearer the real one than the gap without."], "caution": "Some of these results are doubtful; see the notes after them.", "structure": {"cell": {"a": 6.243, "c": 20.029}, "sites": [["La", "2a", 0, 0, 0], ["Ta", "2c", "1/3", "2/3", 0], ["Ta", "12l", 0.0265, 0.3351, 0.1563], ["O", "4g", 0, 0, 0.1327], ["O", "4h", "1/3", "2/3", 0.1681], ["O", "6k", 0.0425, 0.2905, 0.25], ["O", "12l", 0.0977, 0.3888, 0.0575], ["O", "12l", 0.4206, 0.0877, 0.6538]], "relaxed_in": "r²SCAN", "starting_structure": "a calculated one from the Materials Project", "slab": {"atoms": 162, "thickness_A": 16.2, "surface_cell": {"a": 6.24, "b": 20.03, "gamma": 90.0}}}, "values": {"mean_surface_energy_J_per_m2": null, "ionisation_energy_eV": null, "electron_affinity_eV": null}, "ground_state": {"method": "r²SCAN", "program": "dft", "energy_above_hull_meV_per_atom": 0, "magnetic_order": "none"}, "notes_on_the_results": {"notes": ["As cut, the slab has an electric field inside, from a polar cut or from charge that passes between its sides, and it wasn't relaxed. Another termination of this face needn't have one. Such a field tilts a slab's levels, and makes its energy depend on its thickness. So its figures are unreliable, and none is given as a value.", "The remaining notes are on the crystal's structure and ground state.", "The ground state's band edges weren't searched for again with spin–orbit coupling, so its gap with that may be too wide."], "on_the_method": {"known_error": "None applies, since it gives no value."}}, "run_times": {"this_property": ["The learned potential PET-OMat, first guess at the structure, which DFT may not use (54 atoms): 13 s on 4 vCPUs (AMD EPYC).", "The learned potential PET-OMat, screening and relaxations of candidate slabs, 10 runs: from 9 s (at most 128 atoms) to 6.4 min (at most 200 atoms, 1 face) on 16 vCPUs, summing to 38 min.", "r²SCAN single point, 16 runs: from 32 s (108 atoms, 4 k-points, cell with vacuum) to 11 min (162 atoms, 27 k-points, cell with vacuum) on 16 vCPUs (AMD EPYC), summing to 70 min.", "r²SCAN single point, 5 runs (54 atoms): from 68 s (20 k-points) to 84 s (28 k-points) on 4 vCPUs (AMD EPYC), summing to 6.3 min.", "r²SCAN single point, 3 runs (270 atoms, cell with vacuum): from 11 min (18 k-points) to 35 min (27 k-points) on 32 vCPUs, summing to 58 min.", "r²SCAN relaxation in a fixed cell, 2 runs (6 k-points, cell with vacuum): 88 s (108 atoms, 8 steps) and 7.1 min (216 atoms, 9 steps) on 16 vCPUs (AMD EPYC).", "r²SCAN single point with band energies (216 atoms, 8 k-points, bands at 17 k-points, cell with vacuum): 9.5 min on 16 vCPUs (AMD EPYC).", "r²SCAN single point with band energies, 2 runs (54 atoms, bands at 1 k-point): 26 s (9 k-points) and 28 s (16 k-points) on 4 vCPUs (AMD EPYC).", "HSE06 single point with band energies (54 atoms, 9 k-points, bands at 1 k-point): 59 s on 16 vCPUs (AMD EPYC).", "HSE06 single point (108 atoms, 4 k-points, cell with vacuum): 42 min on 32 vCPUs (AMD EPYC).", "Together these used 88 vCPU-hours.", "These runs were for 6 cuts of its faces together."]}}